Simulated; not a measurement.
{"formula": "InCl", "space_group": "P2_13", "property": "relaxed structure and ground state", "method": {"name": "r²SCAN", "program": "ABINIT 10.8.3", "in_general": "The crystal is relaxed with density functional theory in ABINIT, a plane-wave PAW code, using r²SCAN, a meta-GGA functional, with spin. DFT starts from a learned potential's guess (PET-MAD or PET-OMat) where that lies near the starting structure, and from the starting structure too where the guess goes far. A few collinear magnetic orders are tried wherever a moment survives, and the relaxation keeps the starting symmetry unless such an order lowers it. All this is at 0 K, for perfectly ordered crystals, without zero-point energy, spin–orbit coupling, a Hubbard U or long-range dispersion forces. ABINIT's PAW files are the JTH set, which was made with PBE."}, "values": {"volume_Å3_per_atom": 29.5, "density_g_per_cm3": 4.23, "formation_energy_eV_per_atom": -0.979, "band_gap_eV": 2.44, "least_direct_gap_eV": 2.44, "magnetic_order": "none"}, "structure": {"cell": {"a": 12.36}, "sites": [["In", "4a", 0.0325, 0.0325, 0.0325], ["In", "4a", 0.4665, 0.4665, 0.4665], ["In", "12b", 0.029, 0.7502, 0.7832], ["In", "12b", 0.0234, 0.759, 0.2824], ["Cl", "4a", 0.2074, 0.2074, 0.2074], ["Cl", "4a", 0.8027, 0.8027, 0.8027], ["Cl", "12b", -0.0104, 0.3036, 0.9425], ["Cl", "12b", 0.0177, 0.3052, 0.4401]], "relaxed_in": "r²SCAN", "starting_structure": "a measured one from the Crystallography Open Database", "before_relaxation": {"space_group": "P2_13", "cell": {"a": 12.368}, "sites": [["In", "4a", 0.032, 0.032, 0.032], ["In", "4a", 0.469, 0.469, 0.469], ["In", "12b", 0.028, 0.752, 0.778], ["In", "12b", 0.0292, 0.7487, 0.2788], ["Cl", "4a", 0.2029, 0.2029, 0.2029], ["Cl", "4a", 0.7983, 0.7983, 0.7983], ["Cl", "12b", 0.004, 0.304, 0.9472], ["Cl", "12b", 0.0097, 0.3025, 0.45]]}}, "measured": ["Measured at an unlisted temperature: a = 12.368 Å (Acta Crystallographica 20, 905, 1966; COD 2310999). The relaxed volume is 0.2% smaller. In the measured cell, the relaxed fractional coordinates put every atom within 0.19 Å of its measured place."], "notes_on_the_results": {"notes": ["Relaxed InCl: space group P2_13, 64 atoms in the primitive cell, 29.50 Å³ per atom, 4.23 g/cm³", "Neighbours: In1 and In2 have 3 Cl at 2.90 to 2.91 Å and 3 In at 3.51 to 3.68 Å. In3 has 5 Cl (3 at 2.88 to 2.91 and 2 at 3.43 to 3.53 Å) and 3 In (1 at 3.51 and 2 at 3.61 Å) [1 more Cl at 3.66 Å]. In4 has 6 Cl (3 at 2.85 to 3.03 and 3 at 3.45 to 3.69 Å) and 3 In (2 at 3.62 and 1 at 3.68 Å) [1 more Cl at 4.36 Å]. Cl1 has 6 In (3 at 2.93 and 3 at 3.43 Å). Cl2 and Cl4 have 3 In at 2.85 to 2.91 Å. Cl3 has 6 In (3 at 2.88 to 3.03 and 3 at 3.45 to 3.57 Å).", "Formation energy: −0.979 eV per atom, from fcc In (space group Fm-3m) and Cl₂ molecules.", "Magnetism: no moments survive from a start with parallel spins.", "Band gap (r²SCAN): 2.44 eV, direct, at a point near k = (0.27, 0.03, 0). Here k is in the reciprocal axes of the conventional cell."]}, "run_times": {"this_calculation": ["The learned potential PET-MAD, first guess at the structure, which DFT may not use (64 atoms): 14 s on 4 vCPUs (AMD EPYC).", "ABINIT, r²SCAN single point (64 atoms, 4 k-points, spin-polarised, light settings): 21 min on 32 vCPUs (Intel Xeon).", "The learned potential PET-OMat, finite-difference Hessian to precondition DFT's relaxation, 2 runs (64 atoms): 15 to 18 s each on 4 vCPUs (AMD EPYC).", "ABINIT, r²SCAN relaxation, 2 runs (64 atoms): 81 min (3×3×3 k-mesh, 4 steps) and 2.3 h (4 k-points, 10 steps) on 32 vCPUs (AMD EPYC).", "ABINIT, r²SCAN single point with band energies (64 atoms, 2×2×2 k-mesh, bands at 51 k-points): 68 min on 32 vCPUs (Intel Xeon).", "Together these used 164 vCPU-hours."]}}